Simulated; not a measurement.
{"formula": "CsLiUBr6", "space_group": "P-31c", "property": "magnetic ground state among collinear orders", "method": {"name": "r²SCAN+U (U = 1 eV on uranium)", "program": "dft", "known_error": "On oxides and halides of Ce and uranium we have tested it on only two measured magnets, which are too few to give its error."}, "notes": ["The moments are spins alone, and a site's is that within a sphere whose radius is about 0.4 of its atom's shortest bond.", "The values with spin–orbit coupling rest on a further run, with no atom moved and the spins started along c. All the others leave it out. A small change in an actinide's spin doesn't show that the coupling matters little.", "The moments on uranium are the spins alone, without the orbital moment, which opposes the spin and is usually as large or larger. The real moments on uranium, and their order, may be quite different, or they may vanish.", "In our tests on UO₂, CeO₂ and CeF₃, the gap in r²SCAN+U was about 1 to 3 eV too narrow (against the measured gaps in Chen and Kaltsoyannis, J. Phys. Chem. C 126, 11426, 2022; Lukens et al., Chemical Science, 2023; and Itoh et al., Journal of Luminescence, 2009).", "With spin–orbit coupling a gap in r²SCAN+U is usually too narrow, so it needn't be nearer the real one than the gap without."], "caution": "Some of these results are doubtful; see the notes after them.", "values": {"magnetic_order": "ferromagnetic", "kind_of_order_is_decided_in_this_method": false, "net_moment_μB_per_formula_unit": 2.0, "magnetisation_T": 0.064, "site_moments_μB": {"U": 1.97}, "with_spin_orbit": {"sizes_of_spin_moments_μB": {"U": 1.85}, "net_spin_moment_μB_per_formula_unit": 1.9}, "without_it_on_the_same_k_points": {"sizes_of_spin_moments_μB": {"U": 1.97}, "net_spin_moment_μB_per_formula_unit": 2.0}, "list_of_orders": [{"order": "parallel spins", "energy_meV_per_magnetic_atom": 0}, {"order": "spins opposed in none of the U–U pairs at 7.14 Å and half at 9.26 Å", "energy_meV_per_magnetic_atom": 0.0}, {"order": "spins opposed in none of the U–U pairs at 7.14 Å and all at 9.26 Å", "energy_meV_per_magnetic_atom": 0.0}, {"order": "spins opposed in 2/3 of the U–U pairs at 7.14 Å and 2/3 at 9.26 Å", "energy_meV_per_magnetic_atom": 0.1}]}, "structure": {"cell": {"a": 7.141, "c": 16.59}, "sites": [["Cs", "2b", 0, 0, 0], ["Li", "2c", "1/3", "2/3", 0.25], ["U", "2d", "2/3", "1/3", 0.25], ["Br", "12i", -0.0016, 0.3654, 0.6526]], "relaxed_in": "r²SCAN+U (U = 1 eV on uranium)", "starting_structure": "a calculated one from the Alexandria database"}, "ground_state": {"method": "r²SCAN+U", "program": "dft", "energy_above_hull_meV_per_atom": 27}, "notes_on_the_results": {"notes": ["By their coarse meshes of k-points, the list's energies can be several meV off.", "The magnetic order is undecided, since the lowest states are too close to rank with confidence. One of them has opposed spins and no net moment, and the values are for another. The spins lie 7.1 Å or more apart and hardly couple, so they would be paramagnetic at all but the lowest temperatures.", "This is the lowest state found from seven collinear starts. The list's distances and energies, per U, are from rougher runs with fewer k-points, on the structure relaxed from parallel spins. The list leaves out further states, from +0.1 up.", "The electrons with a U may settle in several states, and this is the lowest that a search found in this cell."]}}